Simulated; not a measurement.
{"formula": "ScMg4In5", "space_group": "P4/mmm", "property": "orbital make-up of the electronic states", "method": {"name": "r²SCAN, with Löwdin's projections of the states", "program": "our DFT code", "known_error": "In our tests on 61 crystals, our DFT code and VASP agreed within 0.05 eV on a centre and 1 point on a share nine times in ten, but another choice of orbitals often changes a share by 10 to 60% of itself, and typically moves a centre by 0.1 eV, or by 0.3 for an early metal's d and 0.7 for a metal's p."}, "notes": ["Our DFT code projects the states on free atoms' orbitals, made orthogonal by Löwdin's method, and our own script averages over energy, so counts and shares are approximate.", "A shell's centre is the mean energy of the middle 80% of its filled states, over all its element's atoms, and its marks are the means around their 10% and 90% points. Its count includes its share of the bonds, so a formally empty shell has one too.", "Energies are from the Fermi level, and states are counted down to −17 eV. A shell may have gaps between its marks, so its centre is a mean and needn't be a level. Weight in a distant band can pull a mark far out, and the centre too.", "Densities of states are of both spins, and are converged to about 5%, except beside narrow peaks and in dips. Those at the Fermi level are averaged over about 0.1 eV, so beside a steep edge they take in its tail.", "The rest of the states lies in shells that aren't named, such as most elements' outer s, or in no orbital, as between the atoms. Most metals' empty p shells aren't projected on, so their neighbours' counts and shares take in part of that weight.", "The d shell of Sc is wide enough to take in part of the neighbours' states, so its weight in the filled states and at the Fermi level can be too high.", "These states are calculated without spin–orbit coupling, which would split In 5p.", "The remaining notes are on the crystal's structure and ground state.", "r²SCAN can give a metal moments that are too large, or that the real one lacks, and can choose the wrong order."], "values": {"filled_shells": {"Sc 3d": {"electrons_per_atom": 1.9, "centre_eV": -1.61, "lower_mark_eV": -4.8, "upper_mark_eV": -0.3}, "In 5s": {"electrons_per_atom": 1.4, "centre_eV": -5.59, "lower_mark_eV": -8.4, "upper_mark_eV": -1.6}, "In 5p": {"electrons_per_atom": 2.7, "centre_eV": -2.97, "lower_mark_eV": -6.7, "upper_mark_eV": -0.7}}, "states_at_the_fermi_level_per_eV_per_atom": 0.39, "mean_states_per_eV_per_atom_in_ranges_from_the_fermi_level": {"−1.5 to 0 eV": 0.41, "−0.3 to 0 eV": 0.38, "0 to 0.3 eV": 0.44, "0 to 1.5 eV": 0.49}, "shares_at_the_fermi_level_percent": {"In 5p": 49, "Sc 3d": 18, "In 5s": 11, "the rest": 22}, "states_at_the_fermi_level_per_eV_per_atom_of_its_element": {"Sc 3d": 0.69, "In 5s": 0.088, "In 5p": 0.38}}, "structure": {"cell": {"a": 3.23, "c": 21.636}, "sites": [["Sc", "1a", 0, 0, 0], ["Mg", "2g", 0, 0, 0.1981], ["Mg", "2g", 0, 0, 0.3997], ["In", "1d", 0.5, 0.5, 0.5], ["In", "2h", 0.5, 0.5, 0.0994], ["In", "2h", 0.5, 0.5, 0.2987]], "relaxed_in": "r²SCAN", "starting_structure": "a calculated one from the Alexandria database"}, "ground_state": {"method": "r²SCAN", "program": "our DFT code", "energy_above_hull_meV_per_atom": 47, "magnetic_order": "antiferromagnetic"}, "notes_on_the_results": {"notes": ["Within 1.5 eV of the Fermi level the density of states, per eV and atom and averaged over about 0.1 eV, is highest (0.54) at the upper end of that range. Within 1.5 eV of the Fermi level it is lowest (0.37) at −0.35 eV."]}, "run_times": {"this_property": ["Our DFT code, r²SCAN single point with density of states (20 atoms, 363 k-points, 1,200-point k-mesh for the density of states, spin-polarised): 86 s on 16 vCPUs (AMD EPYC)."]}}